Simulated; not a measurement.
{"formula": "YCuMg14O16", "space_group": "P4/mmm", "property": "Bader charges", "method": {"name": "r²SCAN, with Bader's analysis of the density", "program": "our DFT code", "known_error": "In our tests on over 100 crystals, our DFT code's and VASP's mean charges of an element differed by 0.01 e in the median, and by about 0.3 e at most, in perchlorates, where our DFT code's match a calculation with all the electrons."}, "notes": ["Sites are numbered by element in the order of the structure's list, and are given only where an element's atoms differ by 0.05 e or more.", "A Bader charge is not an oxidation state: in a salt it's usually smaller, and in an alloy it also counts how the atoms share the space.", "Our own script averages the atoms' charges, and gives any maximum of the density on a bond between two like atoms of a non-metal or metalloid to those atoms.", "The remaining notes are on the crystal's structure and ground state.", "r²SCAN binds monovalent Cu in oxides too weakly against divalent Cu and the metal, by about 0.1 eV for each Cu atom in our test against measurement. So it makes Cu₂O unstable against CuO and Cu, though the real one is stable.", "r²SCAN puts Cu's and Ag's filled d levels too high, so such a compound's gap is typically 0.8 to 1.5 eV too narrow, and can close."], "caution": "The crystal's structure or ground state is in some doubt; see the notes after the results.", "structure": {"cell": {"a": 8.586, "c": 4.268}, "sites": [["Y", "1a", 0, 0, 0], ["Cu", "1c", 0.5, 0.5, 0], ["Mg", "2f", 0, 0.5, 0], ["Mg", "4j", 0.2619, 0.2619, 0], ["Mg", "4m", 0.2652, 0, 0.5], ["Mg", "4o", 0.2563, 0.5, 0.5], ["O", "1b", 0, 0, 0.5], ["O", "1d", 0.5, 0.5, 0.5], ["O", "2e", 0, 0.5, 0.5], ["O", "4k", 0.2495, 0.2495, 0.5], ["O", "4l", 0.2577, 0, 0], ["O", "4n", 0.2347, 0.5, 0]], "relaxed_in": "r²SCAN", "starting_structure": "a calculated one from the Alexandria database"}, "values": {"mean_charges_e": {"Y": 2.14, "Cu": 0.62, "Mg": 1.74, "O": -1.7}, "charges_of_unlike_sites_e": {"O1": -1.6, "O2": -1.62, "O3": -1.74, "O4": -1.75, "O5": -1.67, "O6": -1.7}, "mean_basin_volumes_Å3": {"Y": 11.0, "Cu": 10.7, "Mg": 4.6, "O": 14.3}}, "ground_state": {"method": "r²SCAN", "program": "our DFT code", "energy_above_hull_meV_per_atom": 105, "magnetic_order": "none"}, "notes_on_the_results": {"notes": ["The remaining notes are on the crystal's structure and ground state.", "Learned potentials relaxed some other structures of this formula and put them higher, and DFT didn't calculate them, so one may still be lower."]}, "run_times": {"this_property": ["Our DFT code, r²SCAN single point with Bader charges (32 atoms, 108 k-points): 58 s on 4 vCPUs (Intel Xeon)."]}}